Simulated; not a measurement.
{"formula": "PrNdO2(CN2)", "space_group": "P3m1", "property": "effective masses", "method": {"name": "r²SCAN without spin–orbit coupling or phonons, as the bare bands' conductivity masses, averaged over each edge's carriers at 300 K", "program": "Our DFT code and BoltzTraP2 26.3.1"}, "notes": ["A carrier's mass is the harmonic mean over directions.", "The distance to the next band is the least at one k-point, among the states within 0.1 eV of the edge.", "Real 4f levels, which are left out, can lie within the gap, and then take the place of a band edge.", "The remaining notes are on the crystal's structure and ground state.", "Pr and Nd are calculated as trivalent, with their 4f electrons held in the core, so those moments and levels are left out. Their PAW files are pslibrary's, regenerated with an added f projector that was set by agreement with VASP.", "Pr's filled 4f level can really lie above the anions' bands, and narrow the gap greatly.", "The gap in r²SCAN is usually too narrow, unless a real 4f level lies inside it."], "caution": "Some of these results are doubtful; see the notes after them.", "structure": {"cell": {"a": 3.926, "c": 8.365}, "sites": [["Pr", "1a", 0, 0, 0], ["Nd", "1b", "1/3", "2/3", 0.3623], ["C", "1c", "2/3", "1/3", 0.68], ["O", "1a", 0, 0, 0.2867], ["O", "1b", "1/3", "2/3", 0.0796], ["N", "1c", "2/3", "1/3", 0.5332], ["N", "1c", "2/3", "1/3", 0.8269]], "relaxed_in": "r²SCAN", "starting_structure": "a calculated one from the Open Quantum Materials Database"}, "values": {"electron_mass_mₑ": 1.1, "electron_masses_by_direction_mₑ": {"in the ab plane": 0.81, "along c": 3.0}, "electron_density_of_states_mass_mₑ": 1.7, "effective_density_of_conduction_states_at_300_K_per_cm3": 5.7e+19, "conduction_bottom_at": "Γ", "distance_to_the_next_conduction_band_eV": 1.05, "hole_mass_mₑ": 3.0, "hole_masses_by_direction_mₑ": {"in the ab plane": 3.6, "along c": 2.4}, "hole_density_of_states_mass_mₑ": 7.2, "effective_density_of_valence_states_at_300_K_per_cm3": 4.9e+20, "valence_top_at": "Γ", "distance_to_the_next_valence_band_eV": 0.0}, "ground_state": {"method": "r²SCAN", "program": "our DFT code", "energy_above_hull_meV_per_atom": 1, "magnetic_order_without_4f_moments": "none"}, "notes_on_the_results": {"on_the_method": {"known_error": "We have no test on bands as narrow as its holes', whose masses depend strongly on the functional, and whose real carriers often hop as small polarons."}}, "run_times": {"this_property": ["Our DFT code, r²SCAN single point with band energies, 4 runs (7 atoms, 108 k-points): from 10 s (bands at 1 k-point) to 25 s (bands at 282 k-points) on 4 vCPUs (Intel Xeon), summing to 72 s.", "Our DFT code, r²SCAN single point with band energies, 2 runs (7 atoms, 108 k-points, bands at 320 k-points): 7 to 10 s each on 16 vCPUs (Intel Xeon).", "BoltzTraP2, band interpolation and Boltzmann transport (7 atoms, 3 bands, 574 irreducible k-points): 13 s on 4 vCPUs (AMD EPYC).", "Together these used 10 vCPU-minutes."]}}